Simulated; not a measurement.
{"material": "amorphous Tb₀.₇B₀.₃O₁.₅ on GaN", "family": "amorphous insulators on GaN and silicon carbide", "design": {"channel": "GaN", "host": "Tb", "guest": "B", "share": 0.3, "nitrogen": 0}, "what": "one cell of amorphous Tb₀.₇B₀.₃O₁.₅", "formula": "Tb28B12O60", "method": "Quenched from the melt with the learned potential PET-MAD, which also gave the vibrations, and relaxed with its cell in r²SCAN (our DFT code). The gap with vibrations is from one snapshot, so its difference from the gap at rest is noisy. A gap is at Γ. It passes over one filled level for every 20 anions, and up to as many empty ones that are spread over fewer than ten atoms. The optical permittivity is from r²SCAN in VASP.", "check_against_measurements": {"summary": "Barriers for holes were compared with 18 photoemission values from three groups, mostly of simple oxides on GaN. A change of insulator within one group's values was 0.63 eV off, against 1.03 eV for predicting no change, but among the metal oxides alone it was hardly better than predicting no change. Barriers for electrons failed the same check (1.6 eV off, no better than no change), and oxynitrides, the interface's own dipole and the other properties are unchecked.", "properties": {"barrier for holes": {"bar": "missed, with an error in a change of 0.63 eV, where 0.5 was allowed and predicting no change gives 1.03", "least_change_taken_as_resolved": "0.65 eV"}}, "failed": {"barrier for electrons": "an error in a change of 1.63 eV, against a bar of 0.50 and 1.60 for predicting no change"}}, "known_limit": "Against 12 measured cases on GaN and SiC, ten of this method's conduction edges were within about 0.8 eV, as often high as low. MgO's was about 3 eV too low, and that of an oxide of Al and Ti 1.5 eV too high. So a change in the barrier for electrons between insulators was no better than predicting none. Where our DFT code holds a lanthanide's 4f shell in the core, it uses pslibrary's PAW files with an added f projector. That projector was set by agreement with VASP, so a repeat in VASP isn't wholly independent.", "caveats": ["The learned potential treated Tb as Y. DFT has Tb with its 4f shell in the core, so the edges leave out any 4f levels.", "By our own rule, a cell is partly crystallised if its cations' strongest Bragg peak is over half a perfect crystal's. Glassy ones have 0.15 to 0.4 of it, and some lie between.", "The hybrid's gaps of these glasses can miss those of real films by about 2 eV either way. Silica's is 9.9 eV against a measured 8.9 (Afanas'ev and Stesmans, 2000), and MgO's barriers on GaN are 2.3 eV for holes and 0.1 for electrons, against a measured 1.2 and 2.8 (Supardan and colleagues, 2019)."], "quench_ps": 14.1, "partly_crystallised": false, "density_g_cm3": 6.766, "optical_permittivity_zz": 3.453, "gap_ev": {"r2scan": 4.493, "hse06": 5.563, "dielectric_dependent_pbe0": 6.674, "dielectric_dependent_pbe0_with_vibrations": 6.467}, "cations": {"B": {"anions_around": 3.0, "median_bond_angstrom": 1.376}, "Tb": {"anions_around": 6.893, "median_bond_angstrom": 2.335}}, "largest_force_left_ev_angstrom": 0.026, "structure_from_learned_potential": {"lattice_angstrom": [[11.087, 0.0, 0.0], [0.0, 11.087, 0.0], [0.0, 0.0, 11.087]], "sites_fractional": [["B", 0.6172, 0.2682, 0.9148], ["B", 0.3702, 0.3197, 0.1581], ["B", 0.0677, 0.1936, 0.7242], ["Tb", 0.3045, 0.3791, 0.6717], ["Tb", 0.751, 0.8721, 0.0346], ["O", 0.8142, 0.6459, 0.9869], ["O", 0.1576, 0.8395, 0.0449], ["Tb", 0.7438, 0.0991, 0.3928], ["O", 0.0094, 0.2191, 0.084], ["O", 0.0703, 0.6288, 0.1187], ["O", 0.6371, 0.217, 0.2686], ["O", 0.269, 0.9277, 0.8893], ["O", 0.9286, 0.9387, 0.9258], ["B", 0.3495, 0.0166, 0.8411], ["O", 0.8709, 0.9736, 0.51], ["O", 0.4125, 0.2216, 0.5971], ["O", 0.4053, 0.1329, 0.4009], ["O", 0.3007, 0.6481, 0.2597], ["Tb", 0.4893, 0.7834, 0.8763], ["O", 0.5465, 0.8956, 0.0542], ["Tb", 0.9846, 0.016, 0.1387], ["O", 0.4508, 0.0129, 0.5722], ["B", 0.2084, 0.9394, 0.9978], ["O", 0.6189, 0.47, 0.3728], ["Tb", 0.1621, 0.7877, 0.2419], ["O", 0.4541, 0.9651, 0.8027], ["Tb", 0.5038, 0.3204, 0.4203], ["Tb", 0.8687, 0.1902, 0.9356], ["O", 0.1042, 0.4202, 0.3517], ["O", 0.8448, 0.4515, 0.2133], ["O", 0.3793, 0.6677, 0.7463], ["O", 0.7385, 0.4718, 0.6351], ["O", 0.007, 0.105, 0.6644], ["Tb", 0.9985, 0.7438, 0.9646], ["O", 0.9197, 0.8248, 0.146], ["Tb", 0.5808, 0.0899, 0.119], ["Tb", 0.553, 0.1268, 0.7286], ["Tb", 0.4665, 0.7497, 0.1794], ["O", 0.1219, 0.6241, 0.8716], ["O", 0.9003, 0.5741, 0.7312], ["Tb", 0.8739, 0.9534, 0.7303], ["O", 0.3817, 0.1952, 0.1331], ["O", 0.91, 0.1107, 0.2878], ["O", 0.6434, 0.2011, 0.5406], ["O", 0.8935, 0.2474, 0.4641], ["Tb", 0.4125, 0.8487, 0.4673], ["Tb", 0.2758, 0.0753, 0.2599], ["Tb", 0.656, 0.4033, 0.1863], ["O", 0.0603, 0.199, 0.8475], ["O", 0.1099, 0.9742, 0.3055], ["Tb", 0.9027, 0.6412, 0.2335], ["O", 0.5658, 0.7644, 0.3608], ["O", 0.1606, 0.2171, 0.3593], ["B", 0.708, 0.6253, 0.052], ["O", 0.269, 0.3742, 0.1115], ["O", 0.772, 0.0618, 0.0714], ["O", 0.0431, 0.6927, 0.3691], ["O", 0.4455, 0.5108, 0.6062], ["O", 0.1966, 0.0441, 0.0619], ["Tb", 0.1874, 0.7177, 0.7019], ["Tb", 0.7302, 0.4882, 0.845], ["Tb", 0.926, 0.7785, 0.5114], ["O", 0.8654, 0.5865, 0.515], ["O", 0.6374, 0.6621, 0.7852], ["O", 0.5049, 0.714, 0.581], ["O", 0.3252, 0.1346, 0.836], ["B", 0.7027, 0.7618, 0.751], ["Tb", 0.2405, 0.5592, 0.0295], ["Tb", 0.8014, 0.2735, 0.6336], ["Tb", 0.0218, 0.0918, 0.4602], ["O", 0.6738, 0.9367, 0.2904], ["O", 0.4535, 0.3791, 0.2231], ["O", 0.7003, 0.8559, 0.8346], ["O", 0.6814, 0.7011, 0.1452], ["O", 0.774, 0.7541, 0.3701], ["O", 0.7616, 0.1197, 0.7623], ["O", 0.2347, 0.4028, 0.8659], ["O", 0.3929, 0.6807, 0.0125], ["O", 0.1203, 0.2871, 0.6612], ["Tb", 0.2105, 0.2322, 0.974], ["B", 0.4435, 0.6282, 0.6468], ["B", 0.1879, 0.3358, 0.3873], ["Tb", 0.2096, 0.575, 0.4281], ["O", 0.0217, 0.8214, 0.6808], ["O", 0.8767, 0.352, 0.8147], ["O", 0.2507, 0.757, 0.5137], ["O", 0.7024, 0.3081, 0.9973], ["O", 0.2901, 0.3768, 0.4458], ["O", 0.6015, 0.3255, 0.8056], ["B", 0.6754, 0.8227, 0.3361], ["B", 0.4177, 0.12, 0.523], ["O", 0.3529, 0.8936, 0.2719], ["B", 0.842, 0.545, 0.6272], ["Tb", 0.054, 0.4505, 0.7817], ["Tb", 0.6565, 0.614, 0.4898], ["Tb", 0.9627, 0.305, 0.2646], ["O", 0.1687, 0.5333, 0.6296], ["O", 0.6344, 0.5325, 0.0241], ["O", 0.5582, 0.1627, 0.9348], ["O", 0.7602, 0.7794, 0.6443]]}, "structure_after_r2scan": {"lattice_angstrom": [[11.244, 0.122, 0.064], [0.122, 11.099, -0.248], [0.064, -0.248, 10.901]], "sites_fractional": [["B", 0.6091, 0.2759, 0.9064], ["B", 0.3655, 0.3254, 0.1541], ["B", 0.0753, 0.1887, 0.7149], ["Tb", 0.2973, 0.3739, 0.6651], ["Tb", 0.7481, 0.8886, 0.0615], ["O", 0.8163, 0.6146, 0.0075], ["O", 0.1349, 0.8396, 0.0137], ["Tb", 0.747, 0.1015, 0.3825], ["O", 0.0189, 0.22, 0.0839], ["O", 0.0899, 0.6221, 0.1214], ["O", 0.6365, 0.2246, 0.2682], ["O", 0.2755, 0.9082, 0.8697], ["O", 0.9378, 0.9995, 0.9275], ["B", 0.3524, 0.003, 0.8275], ["O", 0.884, 0.9687, 0.5111], ["O", 0.408, 0.2166, 0.5908], ["O", 0.4143, 0.1408, 0.3844], ["O", 0.3284, 0.6738, 0.3119], ["Tb", 0.4725, 0.7781, 0.8847], ["O", 0.5453, 0.8914, 0.0512], ["Tb", 0.0032, 0.0123, 0.1242], ["O", 0.4389, 0.0075, 0.5509], ["B", 0.205, 0.9275, 0.977], ["O", 0.6177, 0.4793, 0.3789], ["Tb", 0.1786, 0.7803, 0.2223], ["O", 0.4622, 0.9554, 0.795], ["Tb", 0.4983, 0.3313, 0.4245], ["Tb", 0.8665, 0.1938, 0.9399], ["O", 0.1, 0.4204, 0.3548], ["O", 0.8447, 0.4513, 0.216], ["O", 0.3794, 0.634, 0.7599], ["O", 0.7334, 0.4903, 0.645], ["O", 0.0387, 0.0815, 0.6657], ["Tb", 0.9691, 0.7409, 0.9238], ["O", 0.9223, 0.8233, 0.1238], ["Tb", 0.5624, 0.1038, 0.1134], ["Tb", 0.5457, 0.1245, 0.7173], ["Tb", 0.4818, 0.7463, 0.1859], ["O", 0.1071, 0.609, 0.8687], ["O", 0.8865, 0.583, 0.7603], ["Tb", 0.8823, 0.9652, 0.7321], ["O", 0.3706, 0.1998, 0.127], ["O", 0.916, 0.1083, 0.2814], ["O", 0.6346, 0.1989, 0.535], ["O", 0.8884, 0.2425, 0.4719], ["Tb", 0.3955, 0.8264, 0.464], ["Tb", 0.2794, 0.073, 0.2538], ["Tb", 0.6553, 0.4088, 0.1914], ["O", 0.0555, 0.2206, 0.8369], ["O", 0.1195, 0.9669, 0.2956], ["Tb", 0.9139, 0.6416, 0.2177], ["O", 0.5806, 0.777, 0.3757], ["O", 0.1587, 0.2165, 0.3557], ["B", 0.7075, 0.628, 0.0679], ["O", 0.2674, 0.3815, 0.1072], ["O", 0.7497, 0.0813, 0.0722], ["O", 0.0523, 0.6983, 0.3598], ["O", 0.4476, 0.487, 0.6011], ["O", 0.2082, 0.0325, 0.0479], ["Tb", 0.191, 0.7165, 0.7216], ["Tb", 0.7197, 0.4926, 0.8577], ["Tb", 0.9423, 0.7762, 0.5157], ["O", 0.8786, 0.5894, 0.5372], ["O", 0.6385, 0.6865, 0.8083], ["O", 0.4883, 0.6948, 0.5857], ["O", 0.319, 0.1183, 0.8261], ["B", 0.7243, 0.7639, 0.7687], ["Tb", 0.2372, 0.5509, 0.0061], ["Tb", 0.779, 0.2839, 0.6356], ["Tb", 0.0264, 0.0907, 0.4578], ["O", 0.6968, 0.9272, 0.2833], ["O", 0.4515, 0.3812, 0.2184], ["O", 0.7841, 0.829, 0.8604], ["O", 0.6939, 0.7123, 0.1609], ["O", 0.788, 0.7502, 0.3776], ["O", 0.7548, 0.1223, 0.7556], ["O", 0.2275, 0.3935, 0.8584], ["O", 0.3639, 0.6992, 0.0324], ["O", 0.1191, 0.2766, 0.6413], ["Tb", 0.2038, 0.228, 0.9727], ["B", 0.4397, 0.6031, 0.6496], ["B", 0.1845, 0.3356, 0.3855], ["Tb", 0.2026, 0.579, 0.4333], ["O", 0.0119, 0.8027, 0.7178], ["O", 0.8646, 0.3542, 0.8126], ["O", 0.2278, 0.7645, 0.5369], ["O", 0.6893, 0.3217, 0.9909], ["O", 0.2863, 0.3768, 0.4406], ["O", 0.5978, 0.3274, 0.794], ["B", 0.6915, 0.8205, 0.3409], ["B", 0.417, 0.1178, 0.5063], ["O", 0.3644, 0.8972, 0.2648], ["B", 0.839, 0.5567, 0.6476], ["Tb", 0.0443, 0.4394, 0.7738], ["Tb", 0.665, 0.6283, 0.4975], ["Tb", 0.9613, 0.305, 0.2696], ["O", 0.1667, 0.5321, 0.6309], ["O", 0.6135, 0.5559, 0.0405], ["O", 0.5464, 0.1755, 0.9278], ["O", 0.7513, 0.7857, 0.6499]]}, "run_times": ["r²SCAN and HSE06 on the channel's crystal in our DFT code (4 atoms): 11 s on 16 vCPUs (Intel Xeon).", "melt, quench and vibrations of the glass with PET-MAD, 6 runs (100 atoms): 920 to 1,463 s each on 4 vCPUs (AMD EPYC, Intel Xeon).", "r²SCAN relaxation of the glass in our DFT code, 6 runs (100 atoms): 214 to 857 s each on 16 vCPUs (Intel Xeon).", "levels of the glass in our DFT code, once with HSE06 and twice with dielectric-dependent PBE0, 6 runs (100 atoms): 254 to 576 s each on 16 vCPUs (Intel Xeon).", "melt and quench of the insulator on the channel with PET-MAD, 10 runs (287 atoms): 824 to 1,952 s each on 16 vCPUs (AMD EPYC, Intel Xeon).", "r²SCAN relaxation of the stack in our DFT code, 10 runs (377 atoms): 427 to 1,241 s each on 16 vCPUs (Intel Xeon)."]}